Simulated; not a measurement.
{"formula": "Ba2MnInS5", "space_group": "Cmc2_1", "property": "refractive index and optical absorption", "method": {"name": "r²SCAN+rVV10 by independent particles, moved to HSE06's gap, without excitons, local fields, phonons or spin–orbit coupling", "program": "dft", "known_error": "We have no test on magnets, and in our tests on 54 other crystals with direct gaps over 1.2 eV, it missed the refractive index measured below the gap by 3% on average."}, "notes": ["Spin–orbit coupling, which is left out, may change the gap and this spectrum.", "HSE06 can hold up moments and open a false gap in a compound that is really a metal, as many with one d electron or a mixed valence are.", "The onsets share the error of HSE06's gap. In our tests on 44 magnetic insulators of 3d metals, HSE06 missed the measured gap, mostly an edge of absorption, by 0.7 eV on average, and was usually too wide.", "The remaining notes are on the crystal's structure and ground state.", "Without a U, the gap in r²SCAN+rVV10 of a compound with moments on an open d shell can be several times too narrow.", "r²SCAN+rVV10 can choose the wrong magnetic order, or give one to a crystal that really has none."], "caution": "Some of these results are doubtful; see the notes after them.", "structure": {"cell": {"a": 4.128, "b": 17.627, "c": 12.388}, "sites": [["Ba", "4a", 0, 0.1237, 0], ["Ba", "4a", 0, 0.1251, 0.3666], ["Mn", "4a", 0, 0.4375, 0.2475], ["In", "4a", 0, 0.2061, 0.6683], ["S", "4a", 0, 0.039, 0.6703], ["S", "4a", 0, 0.3063, 0.036], ["S", "4a", 0, 0.3115, 0.3165], ["S", "4a", 0, 0.3466, 0.6825], ["S", "4a", 0, 0.4953, 0.4066]], "relaxed_in": "r²SCAN+rVV10", "starting_structure": "a calculated one from the Alexandria database"}, "values": {"refractive_index_at_long_wavelengths": 2.73, "electronic_permittivity": 7.46, "refractive_index_at_589_nm": 2.34, "refractive_index_at_589_nm_by_polarisation": {"along a": 1.92, "along b": 2.58, "along c": 2.47}, "birefringence_at_long_wavelengths": 0.266, "birefringence_at_589_nm": 0.661, "abbe_number": null, "onset_of_direct_absorption_at_1_per_μm_eV": 1.1, "onset_above_band_gap_eV": 0.15, "onset_of_direct_absorption_at_10_per_μm_eV": 1.16, "direct_absorption_at_589_nm_per_μm": 12, "efficiency_of_an_ideal_solar_cell_0.5_μm_thick_by_direct_absorption_percent": 26.6}, "ground_state": {"method": "r²SCAN+rVV10", "program": "dft", "energy_above_hull_meV_per_atom": 83, "magnetic_order": "antiferromagnetic"}, "notes_on_the_results": {"notes": ["Every transition is moved up by 0.68 eV, which makes the least direct gap 1.10 eV, as in HSE06. The band gap in HSE06 is 0.95 eV, and without phonons nothing is absorbed between the two.", "The transition across r²SCAN+rVV10's least direct gap is weak: its Kane energy 2|p|²/m is 0.15 eV, as a mean over polarisations (0.28 along a, 0.03 along b and 0.13 along c). That is summed over the 2 transitions within about 0.03 eV of the lowest. The first transition at that point whose mean Kane energy is 1 eV or more lies 2.92 eV higher. But absorption is strong just above that gap, so the transition across the least direct gap doesn't describe the edge.", "Up to 8 eV, the mean ε₂, smoothed by 0.1 eV, has peaks of 6.1 at 1.2 eV, 2.9 at 2.0 eV, 5.3 at 4.1 eV and 8.7 at 6.8 eV.", "Light of 589 nm lies above the direct gap, so the index there is the real part of a complex one, which we haven't tested and which can change fast with the wavelength. The mean index doesn't rise from 656 nm to 486, where it is 2.63 and 2.36, so it has no Abbe number.", "Sunlight (AM1.5G) offers 51.0 mA/cm² above the band gap of 0.95 eV, of which a film 500 nm thick on a mirror, with no reflection at its front, absorbs 44.0 by direct transitions. With only the radiative loss of a perfect absorber with that gap, a film's efficiency would be 26.6%. That is as uncertain as the absorption near the edge.", "The shift exceeds the gap that it corrects, so the strength of the absorption near the edge is uncertain. Where that absorption is strong, the index is uncertain too, even at long wavelengths. In a magnet one shift for all transitions is crude, and those within an ion's own shell, which colour many such crystals, are missing.", "The order of its spins splits polarisations that the given structure makes alike, so the spread of the onsets is unsure, and the birefringence may owe something to that order."]}, "run_times": {"this_property": ["HSE06 single point with band energies, 2 runs (36 atoms, 8 k-points, bands at 6 k-points, spin-polarised): 1.8 to 1.9 min each on 32 vCPUs (AMD EPYC).", "PBEsol+U single point, 2 runs (36 atoms, 4 k-points, spin-polarised): 19 to 21 s each on 4 vCPUs (AMD EPYC).", "PBEsol+U search for the lowest filling of the orbitals (36 atoms, 4 k-points, spin-polarised, light settings): 25 s on 4 vCPUs (AMD EPYC).", "r²SCAN+rVV10 single point with independent-particle optics (36 atoms, 48 k-points, 24-point k-mesh for the optics, 379 bands, k·p interpolation between the k-points, spin-polarised): 4.3 min on 16 vCPUs (AMD EPYC).", "r²SCAN+rVV10 single point with independent-particle optics (36 atoms, 48 k-points, 1 k-point for the optics, 105 empty bands, spin-polarised): 2.8 min on 16 vCPUs (AMD EPYC).", "Together these used 3.9 vCPU-hours."]}}